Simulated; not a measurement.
{"formula": "Sc2Co3In9", "space_group": "Cmcm", "property": "magnetic ground state among collinear orders", "method": {"name": "r²SCAN", "program": "dft", "known_error": "On metals of V to Ni other than oxides and halides in our tests, it told rightly whether a magnet has a net moment or is an antiferromagnet in 82 of 96, made strong magnets' net moments 14% too large on average, and gave moments to 13 of 22 that have no magnetic order. Its competing phases and elements may have used any of our builds. Put on one zero, their energies agreed within 0.13 meV per atom in nine of ten, but about one magnetic run in fifty ended in another state."}, "notes": ["The moments are spins alone, and a site's is that within a sphere whose radius is about 0.4 of its atom's shortest bond.", "A label such as Co1 counts that element's sites, in the structure's order.", "Moments that are too large can reverse the polarisation's sign, as they do in iron.", "r²SCAN puts the magnetic metals Cr, Fe and Co too low in energy beside many of their compounds, so one that has been made can seem unstable, most of all where that element is among its competing phases.", "In our tests r²SCAN made most magnetic metals' net moments too large, a few by over half. A weak moment can be several times too large, and even a large one may not be real."], "caution": "Some of these results are doubtful; see the notes after them.", "structure": {"cell": {"a": 13.694, "b": 7.917, "c": 10.033}, "sites": [["Sc", "8g", 0.1648, 0.1675, 0.25], ["Co", "4a", 0, 0, 0], ["Co", "8e", 0.3303, 0, 0], ["In", "4c", 0, 0.9071, 0.25], ["In", "8f", 0, 0.3262, 0.0654], ["In", "8g", 0.1198, 0.5435, 0.25], ["In", "16h", 0.1719, 0.1624, 0.5766]], "relaxed_in": "r²SCAN", "starting_structure": "a guess, made by putting other elements into a known structure and scaling its cell"}, "values": {"magnetic_order": "ferrimagnetic", "kind_of_order_is_decided_in_this_method": true, "net_moment_μB_per_formula_unit": 0.3, "magnetisation_T": 0.013, "site_moments_μB": {"Co1": -1.05, "Co2": 0.71}, "spin_polarisation_at_fermi_level_percent": -11, "list_of_orders": [{"order": "the ground state's order (spins opposed in all of the Co1–Co2 pairs at 4.51 Å)", "energy_meV_per_magnetic_atom": -9.8}, {"order": "no moments", "energy_meV_per_magnetic_atom": 0}]}, "ground_state": {"method": "r²SCAN", "program": "dft", "energy_above_hull_meV_per_atom": 118}, "notes_on_the_results": {"notes": ["By their coarse meshes of k-points, the list's energies can be several meV off.", "The polarisation is averaged over about 0.1 eV, and is negative since it favours the minority spin.", "Spins are opposed in all of the Co1–Co2 pairs at 4.52 Å and in none of the Co2–Co2 pairs at 4.53 Å.", "This is the lowest state found from three collinear starts. The list's distances and energies, per Co, are from rougher runs with fewer k-points, on the structure relaxed from parallel spins. With the two compared states relaxed and with the full k-points, this state lies 11.0 meV per Co below the state without moments."]}}